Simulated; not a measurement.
{"formula": "Ag2NiF6", "space_group": "P4_2/mnm", "property": "relaxed structure and formation energy", "method": {"name": "r²SCAN+U (U = 2.4 eV on Ni)", "program": "dft", "known_error": "On oxides and halides with a U in our tests, it missed measured formation enthalpies by 0.03 eV per atom and volumes by 1% on average. Its competing phases and elements may have used any of our builds. Put on one zero, their energies agreed within 0.13 meV per atom in nine of ten, but about one magnetic run in fifty ended in another state."}, "notes": ["The hull is built from a list of measured and predicted phases of these elements, in the same method. Most of those were relaxed by a learned potential and then loosely by DFT, which in a few left the potential's cell as it was.", "The energies of the metals with a U, and of O₂, F₂ and Cl₂, each have a shift that is fitted to measured formation enthalpies.", "In our tests on fluorides of Cr and Co, the method favoured the metal's higher valence by about 0.2 eV per metal atom, which bears on the energy above the hull.", "A label such as F1 counts that element's sites, in the structure's order.", "The formation energy is relative to fcc Ag, Ni's fitted energy and F₂'s fitted energy.", "Our list of phases has no other structure of this formula, so none was compared.", "r²SCAN+U can choose the wrong magnetic order, or give one to a crystal that really has none."], "caution": "Some of these results are doubtful; see the notes after them.", "values": {"formation_energy_eV_per_atom": -1.614, "energy_above_hull_meV_per_atom": 50, "band_gap_eV": 0.0, "states_at_fermi_level_per_eV_per_atom": 0.05, "unenhanced_sommerfeld_coefficient_mJ_per_K2_per_mol_of_atoms": 0.12, "density_g_per_cm3": 5.39, "volume_Å3_per_atom": 13.3, "magnetic_order": "ferrimagnetic", "kind_of_order_is_decided_in_this_method": false, "net_moment_μB_per_formula_unit": 0.0, "dimensions_of_bonding": 3, "is_polar": false, "nearest_neighbours_Å": {"Ni–F": 1.91, "Ag–F": 2.09}, "neighbours": {"Ag": "6 F (2 at 2.09, 2 at 2.25 and 2 at 2.34 Å) [AgF₆ octahedron, uneven bonds, angles 68 to 105°]", "Ni": "6 F (2 at 1.91 and 4 at 2.03 Å) [NiF₆ octahedron, angles 80 to 100°]", "F1": "1 Ni at 1.91 Å and 2 Ag at 2.25 Å", "F2": "1 Ni at 2.03 Å and 2 Ag at 2.09 and 2.34 Å"}, "shortest_distances_of_other_pairs_Å": {"Ag–Ag": 3.39, "Ag–Ni": 3.49}, "lowest_mixture_of_other_formulas": [{"formula": "AgF2", "space_group": "Pbca", "share_of_atoms": 0.667, "formation_energy_eV_per_atom": -1.342, "structure_is_from": "the Materials Project"}, {"formula": "NiF2", "space_group": "P4_2/mnm", "share_of_atoms": 0.333, "formation_energy_eV_per_atom": -2.309, "structure_is_from": "the Materials Project"}], "energy_above_that_mixture_meV_per_atom": 50}, "structure": {"cell": {"a": 4.803, "c": 10.381}, "sites": [["Ag", "4e", 0, 0, 0.3365], ["Ni", "2a", 0, 0, 0], ["F", "4f", 0.2819, 0.2819, 0], ["F", "8j", 0.3067, 0.3067, 0.3503]], "relaxed_in": "r²SCAN+U (U = 2.4 eV on Ni)", "before_relaxation": {"source": "a calculated one from the Alexandria database", "space_group": "P4_2/mnm", "cell": {"a": 4.946, "c": 10.301}, "sites": [["Ag", "4e", 0, 0, 0.3351], ["Ni", "2a", 0, 0, 0], ["F", "4f", 0.2829, 0.2829, 0], ["F", "8j", 0.3104, 0.3104, 0.3482]]}}, "notes_on_the_results": {"notes": ["A learned potential took the relaxation's first steps, and DFT finished it. Its relaxation looked for no distortion of lower symmetry, except any that an order of spins or orbitals brings. A separate calculation of its harmonic phonons, in the same method, gave an imaginary mode. That may mean that the crystal would distort at 0 K, but in a metal or a magnet it can also be only an error of that calculation. These values are for the structure as given.", "The states at the Fermi level are averaged over about 0.1 eV. Its bands overlap so little that this average may be what gives it most of them, so they and the Sommerfeld coefficient are only rough.", "Another order lies about as low in the rougher runs, and the net moment is small, so the kind of order isn't decided.", "Through its 6 F, Ag shares edges with 1 Ag and 1 Ni, and corners with 4 Ag (Ag–F–Ag 120°) and 4 Ni. Through its 6 F, Ni shares edges with 2 Ag, and corners with 8 Ag.", "The relaxed crystal is itself among the listed phases, one from Alexandria.", "Occupations of the d shells' natural orbitals, out of 1 for each spin, with U = 2.4 eV on Ni: Ni, majority 1.00 × 2, 0.99, 0.98, 0.95 and minority 1.00 × 3, 0.13, 0.10.", "The electrons with a U may settle in several states, and this is the lowest that a search found in this cell.", "Any gap is under 0.05 eV, as the valence and conduction bands touch or nearly do. They are at most 0.03 eV apart.", "The crystal comes out as a metal with its U, which suits insulators: a U favours moments, and an order of charges or orbitals that would open a gap can be missed."]}, "run_times": {"relaxation_and_ground_state": ["The learned potential PET-OMat, first guess at the structure, which DFT may not use (18 atoms): 12 s on 4 vCPUs (AMD EPYC).", "r²SCAN+U single point, 21 runs (18 atoms): from 10 s (72 k-points, light settings) to 33 s (72 k-points, spin-polarised, light settings) on 4 vCPUs (AMD EPYC), summing to 7.6 min.", "r²SCAN+U single point, 10 runs (spin-polarised): from 15 s to 27 s (both of those: 36 atoms, 54 k-points, light settings) on 16 vCPUs (AMD EPYC), summing to 3.0 min.", "r²SCAN+U search for the lowest filling of the orbitals, 2 runs (18 atoms, 18 k-points, spin-polarised, light settings): 12 to 88 s each on 4 vCPUs (AMD EPYC).", "r²SCAN+U relaxation, 4 runs (18 atoms): from 18 s (192 k-points, 8 steps) to 28 s (192 k-points, spin-polarised, 6 steps) on 16 vCPUs (AMD EPYC), summing to 91 s.", "r²SCAN+U single point with band energies, 4 runs (18 atoms, 384 k-points, spin-polarised): from 13 s (bands at 20 k-points) to 48 s (bands at 308 k-points) on 16 vCPUs (AMD EPYC), summing to 1.9 min.", "Together these used 2.4 vCPU-hours."]}}